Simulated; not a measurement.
{"formula": "Rb3Ac2PuTe6", "space_group": "C2/m", "property": "magnetic ordering temperature, exchange couplings and magnons", "method": {"name": "r²SCAN+rVV10 fit to collinear orders' energies, with a classical Monte Carlo", "program": "The DFT code and UppASD 6.0.2", "known_error": "Our tests had too few crystals with such spins to give its error."}, "notes": ["These values belong to the calculated collinear order, which may well not be the real one, and another order would have others.", "The couplings are from the energies of collinear orders, with the relaxed crystal held. 10 runs were made, in cells of up to 24 atoms. The k-meshes have 18 to 24 points.", "The Curie–Weiss temperature is much rougher than an ordering temperature, and can have the wrong sign where couplings compete.", "With the same couplings, quantum spins S would have mean-field and Curie–Weiss temperatures (S + 1)/S times as large as these classical ones.", "The remaining notes are on the crystal's structure and ground state.", "A partly filled 5f shell has several states in r²SCAN, and a calculation can end in one that is up to 0.1 eV per atom above the lowest, with another gap and another ranking of the magnetic orders.", "With moments on an open 5f shell, the gap in r²SCAN+rVV10 was typically one to two thirds of HSE06's in our tests, both without spin–orbit coupling, which may narrow them.", "r²SCAN+rVV10 can choose the wrong magnetic order, or give one to a crystal that really has none."], "caution": "Some of these results are doubtful; see the notes after them.", "structure": {"cell": {"a": 8.28, "b": 14.292, "c": 8.859, "beta": 108.14}, "sites": [["Rb", "2a", 0, 0, 0], ["Rb", "4g", 0, 0.33, 0], ["Ac", "4h", 0, 0.1662, 0.5], ["Pu", "2d", 0, 0.5, 0.5], ["Te", "4i", 0.2506, 0, 0.7134], ["Te", "8j", 0.2308, 0.3398, 0.712]], "relaxed_in": "r²SCAN+rVV10", "starting_structure": "a calculated one from the Alexandria database"}, "values": {"curie_temperature_K": null}, "ground_state": {"method": "r²SCAN+rVV10", "program": "dft", "energy_above_hull_meV_per_atom": 5, "magnetic_order": "ferromagnetic", "kind_of_order_is_decided_in_this_method": false}, "notes_on_the_results": {"notes": ["Because of the f moments of Pu, none of the figures below is given as a value.", "They are fitted to E = −Σ J e·e over pairs of unit vectors, so a positive J favours parallel spins. There are 3 couplings, out to 8.9 Å, which take in those of longer bonds. Of the couplings, 1 is too small to tell from none, and taken as none. The fit misses the energies by 0.05 meV per spin, where those energies span 1.9 meV per spin. So large a misfit could hide weak couplings that matter, so the results are rough. The spins are Pu 5.0 μB, by the orders' net moments. Spin–orbit coupling is left out, and the functional describes the f moments of Pu badly, so what follows may be far from the truth. One of the orders lies 0.18 meV per spin below the calculated order.", "The chief couplings in meV, each with the first atom's number of such neighbours: Pu–Pu −0.04 (4 at 8.26 Å), +0.89 (2 at 8.28 Å).", "All of one atom's couplings add up to: Pu +1.61 meV.", "Cooled in UppASD, the model ends in a spiral or canted state, 0.17 meV per spin below this order. That gain is 17.2% of the cooled state's energy. In that state the Pu–Pu pairs at 8.26 Å that are parallel in this order have a mean cosine of −1.00.", "In a classical Monte Carlo (UppASD) the cooled state orders at 2.0 K, against 7.5 K in mean field. That state isn't the collinear order that was calculated. In one direction its order has next to no stiffness, since its layers or chains are hardly coupled or since couplings cancel, and a lone layer or chain of such spins never quite orders. So the Monte Carlo's figure is only an estimate: the temperature at which the order spreads across the finite sample that was simulated, or across one of its layers. Whether and where the real crystal orders would depend on its anisotropy and on quantum fluctuations, which are left out. The Curie–Weiss temperature is +6.2 K for these classical spins.", "The remaining notes are on the crystal's structure and ground state.", "The ground state's moments on plutonium are the spins alone, without the orbital moments that spin–orbit coupling brings. The real moments on plutonium, and their order, may be quite different, or they may vanish.", "The magnetic order is undecided, since the lowest states are too close to rank with confidence.", "The gap depends on the order: in r²SCAN+rVV10 and on the same k-points, another state, with opposed spins and no net moment, has a gap that is 0.09 eV wider."]}, "run_times": {"this_property": ["r²SCAN+rVV10 single point, 10 runs (24 atoms, spin-polarised): from 97 s (18 k-points) to 40 min (24 k-points) on 16 vCPUs, summing to 1.7 h.", "UppASD, classical Heisenberg Monte Carlo temperature scan with the model's ground state (1 spin and 3 couplings per cell, supercells of some thousands of spins): 46 s on 16 vCPUs (AMD EPYC).", "Together these used 27 vCPU-hours."]}}